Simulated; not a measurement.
{"formula": "V2O3", "space_group": "Pbca", "property": "electric field gradients and quadrupole couplings", "method": {"name": "r²SCAN+U (U = 1 eV on V)", "program": "dft", "known_error": "In our tests on 74 crystals, none a known magnet or with a U, 83 quadrupole couplings lay typically 10% from the measured ones, but small ones can be far off, and in four salts with nearly degenerate d orbitals Fe's Mössbauer splittings were mostly 1.6 to 3 times too large."}, "notes": ["The gradients are for atoms at rest. Vzz is the tensor's principal value of largest size. A coupling is the size of eQVzz/h, for the isotope's tabulated quadrupole moment Q (Stone, IAEA, INDC(NDS)-0833, 2021). A site's number counts its element's sites in the structure's order.", "The gradients are those of the magnetic state, whose order, uneven filling of the orbitals or slight distortion can give a site a gradient or an asymmetry that the structure's symmetry forbids. Where it makes a site's atoms differ, the largest is given. An NQR line leaves out the hyperfine field of that order, which would split it.", "The remaining notes are on the crystal's structure and ground state.", "In our tests on oxides, the gap in r²SCAN with a U missed measured ones by 0.5 eV on average, and was about as often too wide as too narrow.", "r²SCAN+U can choose the wrong magnetic order, or give one to a crystal that really has none."], "caution": "The crystal's structure or ground state is in some doubt; see the notes after the results.", "values": {"sites": {"V1": {"Vzz_1e21_V_per_m2": -7.68, "asymmetry": 0.45, "Vzz_axis": "towards a neighbouring O", "isotope": "51V", "quadrupole_coupling_size_MHz": 9.65, "highest_NQR_line_MHz": 2.02}, "V2": {"Vzz_1e21_V_per_m2": 6.58, "asymmetry": 0.64, "Vzz_axis": "at 55° to its shortest bond (to O)", "isotope": "51V", "quadrupole_coupling_size_MHz": 8.28, "highest_NQR_line_MHz": 1.7}, "O1": {"Vzz_1e21_V_per_m2": -2.76, "asymmetry": 0.77, "isotope": "17O", "quadrupole_coupling_size_MHz": 1.71, "highest_NQR_line_MHz": 0.469}, "O2": {"Vzz_1e21_V_per_m2": -3.19, "asymmetry": 0.77, "isotope": "17O", "quadrupole_coupling_size_MHz": 1.98, "highest_NQR_line_MHz": 0.543}, "O3": {"Vzz_1e21_V_per_m2": -3.82, "asymmetry": 0.1, "isotope": "17O", "quadrupole_coupling_size_MHz": 2.37, "highest_NQR_line_MHz": 0.709}}}, "structure": {"cell": {"a": 5.038, "b": 5.368, "c": 14.787}, "sites": [["V", "8c", -0.0026, 0.1758, 0.073], ["V", "8c", -0.0015, 0.2436, 0.3218], ["O", "8c", 0.1407, 0.1137, 0.2018], ["O", "8c", 0.1555, 0.6725, 0.5489], ["O", "8c", 0.2009, 0.5307, 0.8748]], "relaxed_in": "r²SCAN+U (U = 1 eV on V)", "starting_structure": "a calculated one from the Materials Project"}, "ground_state": {"method": "r²SCAN+U", "program": "dft", "energy_above_hull_meV_per_atom": 25, "magnetic_order": "antiferromagnetic"}, "notes_on_the_results": {"notes": ["By Löwdin's projections, V1's d orbitals hold 3.29 electrons, and dxy + dx²−y² − (dxz + dyz)/2 − dz² is −0.58, with z along the axis of Vzz; V2's d orbitals hold 3.28 electrons, and dxy + dx²−y² − (dxz + dyz)/2 − dz² is +0.45, with z along the axis of Vzz. These counts move charge from anions to cations, so they compare only between sites with like neighbours, and to about 0.03 electron. A positive imbalance makes Vzz more positive, but uneven p orbitals, which aren't counted, often outweigh it.", "The remaining notes are on the crystal's structure and ground state.", "The crystal lies 25 meV per atom above another structure of this formula, a measured one (COD 1532125) in space group C2/c.", "The electrons with a U may settle in several states, and this is the lowest that a search found in this cell."]}, "run_times": {"this_property": ["r²SCAN+U single point with electric field gradients (40 atoms, 100 k-points, spin-polarised): 79 s on 16 vCPUs (AMD EPYC).", "r²SCAN+U single point (40 atoms, 100 k-points, spin-polarised): 3.3 min on 16 vCPUs (AMD EPYC).", "Together these used 74 vCPU-minutes."]}}